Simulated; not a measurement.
{"formula": "TiTaGe2Sb2", "space_group": "P4mm", "property": "Bader charges", "method": {"name": "r²SCAN, with Bader's analysis of the density", "program": "our DFT code", "known_error": "In our tests on over 100 crystals, our DFT code's and VASP's mean charges of an element differed by 0.01 e in the median, and by about 0.3 e at most, in perchlorates, where our DFT code's match a calculation with all the electrons."}, "notes": ["Sites are numbered by element in the order of the structure's list, and are given only where an element's atoms differ by 0.05 e or more.", "A Bader charge is not an oxidation state: in a salt it's usually smaller, and in an alloy it also counts how the atoms share the space.", "Our own script averages the atoms' charges, and gives any maximum of the density on a bond between two like atoms of a non-metal or metalloid to those atoms.", "Electrons between the atoms, as in an electride, count as an atom's unless the density has a maximum there.", "The values leave out spin–orbit coupling."], "structure": {"cell": {"a": 3.712, "c": 8.223}, "sites": [["Ti", "1a", 0, 0, 0], ["Ta", "1b", 0.5, 0.5, 0.4923], ["Ge", "2c", 0.5, 0, 0.2449], ["Sb", "1a", 0, 0, 0.6365], ["Sb", "1b", 0.5, 0.5, 0.865]], "relaxed_in": "r²SCAN", "starting_structure": "a calculated one from the Open Quantum Materials Database"}, "values": {"mean_charges_e": {"Ti": 1.29, "Ta": 1.05, "Ge": -0.52, "Sb": -0.65}, "charges_of_unlike_sites_e": {"Sb1": -0.61, "Sb2": -0.69}, "mean_basin_volumes_Å3": {"Ti": 10.9, "Ta": 15.6, "Ge": 18.3, "Sb": 25.1}}, "ground_state": {"method": "r²SCAN", "program": "our DFT code", "energy_above_hull_meV_per_atom": 4, "magnetic_order": "none"}, "run_times": {"this_property": ["Our DFT code, r²SCAN single point with Bader charges (6 atoms, 768 k-points): 22 s on 4 vCPUs (AMD EPYC)."]}}